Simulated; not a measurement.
{"formula": "ZnNi2TeO6", "space_group": "Pnnm", "property": "magnetic ordering temperature, exchange couplings and magnons", "method": {"name": "r²SCAN+U (U = 2.4 eV on Ni) fit to collinear orders' energies, with a classical Monte Carlo", "program": "The DFT code and UppASD 6.0.2", "known_error": "On oxides and fluorides with a U it was mostly too low, and came within a quarter of the measured ordering temperature for 7 of 9 in our first test but only 1 of 11 in a second, where it gave 0.1 to 2 times the measured one, and it was far too high for a ferromagnetic iodide."}, "notes": ["The couplings are from the energies of collinear orders, with the relaxed crystal held. 21 runs were made, in cells of up to 40 atoms. The k-meshes have 24 to 48 points.", "The magnons are from linear spin-wave theory without anisotropy.", "The Curie–Weiss temperature is much rougher than an ordering temperature, and can have the wrong sign where couplings compete.", "A coupling's neighbours are the number of such pairs that an atom of its first site has, on average.", "With the same couplings, quantum spins S would have mean-field and Curie–Weiss temperatures (S + 1)/S times as large as these classical ones.", "With a U the couplings and magnons may still be too strong. Classical spins order too low, which can hide that in the temperature.", "The values leave out spin–orbit coupling.", "The remaining notes are on the crystal's structure and ground state.", "In our tests on oxides of divalent Mn or Ni, the gap in r²SCAN with a U was mostly too narrow, by up to 1.8 eV.", "r²SCAN+U can choose the wrong magnetic order, or give one to a crystal that really has none."], "structure": {"cell": {"a": 5.034, "b": 5.146, "c": 8.424}, "sites": [["Zn", "2a", 0, 0, 0], ["Ni", "4f", 0, 0.5, 0.3], ["Te", "2b", 0, 0, 0.5], ["O", "4g", 0.3094, 0.1757, 0], ["O", "8h", 0.2222, 0.1661, 0.3421]], "relaxed_in": "r²SCAN+U (U = 2.4 eV on Ni)", "starting_structure": "a calculated one from the Alexandria database"}, "values": {"neel_temperature_K": 65, "mean_field_temperature_K": 87, "curie_weiss_temperature_K": -83, "model_keeps_the_order": true, "magnon_bandwidth_meV": 23, "fastest_magnon_speed_km_per_s": 9.5, "slowest_magnon_speed_km_per_s": 7.0, "mean_spins_with_what_they_induce_μB": {"Ni": 2.0}, "chief_couplings": [{"pair": "Ni–Ni", "distance_Å": 3.37, "neighbours": 1, "spins": "opposed", "J_meV": -2.79}, {"pair": "Ni–Ni", "distance_Å": 3.7, "neighbours": 4, "spins": "opposed", "J_meV": -3.89}, {"pair": "Ni–Ni", "distance_Å": 5.05, "neighbours": 1, "spins": "opposed", "J_meV": -0.76}, {"pair": "Ni–Ni", "distance_Å": 5.15, "neighbours": 2, "spins": "parallel", "J_meV": 0.07}, {"pair": "Ni–Ni", "distance_Å": 5.54, "neighbours": 8, "spins": "parallel", "J_meV": 0.08}, {"pair": "Ni–Ni", "distance_Å": 6.15, "neighbours": 2, "spins": "opposed", "J_meV": -1.41}, {"pair": "Ni–Ni", "distance_Å": 7.2, "neighbours": 2, "spins": "parallel", "J_meV": -0.1}]}, "ground_state": {"method": "r²SCAN+U", "program": "dft", "energy_above_hull_meV_per_atom": 58, "magnetic_order": "antiferromagnetic"}, "notes_on_the_results": {"notes": ["They are fitted to E = −Σ J e·e over pairs of unit vectors, so a positive J favours parallel spins. There are 12 couplings, out to 7.2 Å, which take in those of longer bonds. Of the couplings, 4 are too small to tell from none, and taken as none. The fit misses the energies by 0.05 meV per spin, where those energies span 22 meV per spin.", "All of one atom's couplings add up to: Ni +22.5 meV. In such a sum each counts as positive where it favours this order. In the model, parallel spins lie 22 meV per spin above this order, with the structure held.", "In the model this order is stable against every small turn, so no spiral, canting or other order lies lower."]}, "run_times": {"this_property": ["r²SCAN+U single point, 4 runs (20 atoms, 48 k-points, spin-polarised): 20 to 30 s each on 4 vCPUs (AMD EPYC), summing to 1.7 min.", "r²SCAN+U single point, 17 runs (40 atoms, spin-polarised): from 14 s (24 k-points) to 26 s (32 k-points) on 16 vCPUs (AMD EPYC), summing to 5.7 min.", "UppASD, classical Heisenberg Monte Carlo temperature scan with the model's ground state and spin waves (4 spins and 40 couplings per cell, supercells of some thousands of spins): 24 s on 16 vCPUs (AMD EPYC).", "Together these used 1.7 vCPU-hours."]}}